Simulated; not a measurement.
{"step": "SiF4* → SiF3* + F*", "covered_by": "F*, 12 in the cell, or 9.6 a nm²", "face": "tetragonal WSi₂(112)", "about": "Part of a network of reactions for the thermal atomic layer deposition of WSi2 on itself. The slab was cut from the crystal at rev-vdW-DF2's lattice (a = 3.226, c = 7.858 Å), and is 8.4 Å thick, with its lowest 57% of atoms held and Si outermost. In rev-vdW-DF2 it had the lowest surface energy of 19 endings of 9 low-index faces that aren't polar, each in its smallest cell, at chemical potentials midway between those of the film's equilibria with its two neighbouring solids. In rev-vdW-DF2's tests of this slab with Cl, CO and an adatom, a finer k-mesh than the energies' moved an energy of adsorption by up to 0.005 eV (0.3%), a wider cell (where the site was the same) by 0.04 eV (2.4%), and more held layers by 0.09 eV (5.5%), where the percentages are of those energies' mean size. Its outer atoms shift off their symmetric places, in patterns that lie within 0.02 eV a cell of one another. The film is taken to be this form of the crystal, though it may grow in another, or be amorphous.", "method": "Plane-wave PAW DFT in our DFT code. rev-vdW-DF2 made the structures and vibrations, from starts that learned potentials proposed, and r²SCAN+rVV10, optB88-vdW and RPBE are single points on those structures. optB88-vdW is close kin to rev-vdW-DF2, so their agreement shows little. RPBE has no dispersion, so it binds large fragments too weakly, to the slab and to each other. A star marks what is adsorbed. Energies are electronic, with no zero-point energy unless they say so. PET-MAD ran with D3 dispersion. The slab is W24Si60, with its lowest 48 atoms held, in a cell of 1.24 nm² by 25 Å, with a dipole correction. Its k-mesh is 2×2 shifted for structures and 3×3 for energies, which are extrapolated from a Gaussian smearing of 0.2 eV. Each energy had a search for lower electronic states. rev-vdW-DF2's also tested for a magnet, and the other methods have spin only where it found one. In a bond or a structure the slab's atoms are marked (s) and the layer's (l), and z is from the slab's highest atom under the layer alone. Atoms count as bonded within 1.22 times the sum of their covalent radii plus 0.1 Å, and hollows of different stacking aren't told apart. Wavenumbers are with the slab held still, so by the reduced mass the stretch of a bond to one of its atoms is too low, by up to about half where that atom is much the lighter. The layer is held still too, so the stretch of a heavy atom's bond to one of its light atoms can be several times too low. The layer's copies are spectators, and whatever the equation names is added to them. Every structure has that same count, which stay whole on the slab but are arranged anew, and its energy is taken against the layer alone, as its own search arranged it, which needn't be the lowest way. What is added can squeeze the spectators into the rest of a small cell, which can cost more than on a wide face at this coverage. Only a metal atom that is added, bare or in a complex, may bond to spectators, and not if one of its ligands is their like. Any other bond to one counts as another species, and so as another step. Whether such a layer would form, or last at a process's temperature, isn't tested here. Each reactant and product is at its lowest found, in a cell of its own with the whole layer. But SiF4* was sought by landing the free molecule, so a lower form may lie behind a barrier. A path may pass through such a form, and the values still count from the given one.", "the_layer_alone_in_rev-vdW-DF2": {"copies_by_their_bonds": {"F to 1 Si": 9, "F to 1 Si and 1 W": 3}, "it_rebuilds_the_face": "It moves atoms of the slab by up to about 1.4 Å."}, "search": "The learned potential PET-MAD began 18 scans and 40 guesses with the bonds half made, tried tops in 144 further arrangements of the spectators, and refined the lowest. DFT tried 2 of its lowest paths, and a lower one may exist. Moves between sites, of the spectators too, are taken to be faster than the step.", "known_errors": ["Against 15 barriers of small molecules on Ru, Rh, Ir and NiAl, derived from measurements (three are those of functionals that match molecular beams, one of them RPBE), the mean absolute error was 0.41 eV (46% of the mean size) in rev-vdW-DF2, 0.50 (55%) in r²SCAN+rVV10, 0.35 (39%) in optB88-vdW and 0.16 (18%) in RPBE. On average rev-vdW-DF2 put the 7 from the gas 0.56 eV (77%) too low, the 5 splittings on the surface 0.29 eV (31%) too low and the 3 recombinations 0.28 eV (22%) too high. In rev-vdW-DF2, 29 differences between them of over 0.2 eV (0.87 on average) were 58% off, and 86% had the right sign. So rev-vdW-DF2 missed our pass mark (0.2 eV and 25%, with differences under 50% off and 85% right in sign). RPBE met it. Trends between faces are barely tested. No measured case had a halogen, a precursor or a large ligand, or was on Mo or a silicide.", "That check is of clean faces. Among spectators only two values were checked, water's binding among O on Ru and CO's barrier to burning among O on Rh (with 0.44 of a layer, against the measured 0.5), and the mean absolute error was 0.18 eV (20% of the mean size) in rev-vdW-DF2, 0.33 (37%) in r²SCAN+rVV10, 0.18 (21%) in optB88-vdW and 0.27 (30%) in RPBE. These are too few for a pass.", "A lower arrangement may exist. A fragment that is no step's reactant has seldom had such a start.", "Of 161 random states and tops on covered faces, a search twice as long from another seed found one lower by over 0.1 eV for 29 (18%), by 1.12 eV at most, and only a higher one for 25. It found one for 1 of the 2 that had none.", "In 14 random cases with no spin in the narrower cells, VASP's r²SCAN+rVV10 gave the saddles' heights over their two ends within 0.008 eV of this program's on average (1.0% of their mean size), and 0.04 eV at worst."], "outcome": "The top is a saddle that was converged on DFT's forces, with a negative curvature along its mode. DFT relaxations from its two sides gave the structures before and after it. Those could stop at 0.05 eV/Å, so either may be a shelf and no true minimum.", "top_above_the_reactants_eV": {"covered": {"rev-vdW-DF2": 2.29, "r²SCAN+rVV10": 2.33, "optB88-vdW": 2.24, "RPBE": 2.76, "range": "0.52 eV, 22% of their mean size (0.09 eV without RPBE)"}, "clean": {"r²SCAN+rVV10": 0.96, "optB88-vdW": 0.9, "RPBE": 1.31}}, "top_above_the_free_molecule_eV": {"covered": {"rev-vdW-DF2": 1.98, "r²SCAN+rVV10": 1.95, "optB88-vdW": 1.81, "RPBE": 2.84, "range": "1.03 eV, 48% of their mean size (0.17 eV without RPBE)", "signs": "agree"}, "clean": {"r²SCAN+rVV10": 0.7, "optB88-vdW": 0.61, "RPBE": 1.39}}, "top_above_the_products_eV": {"covered": {"rev-vdW-DF2": 1.33, "r²SCAN+rVV10": 1.39, "optB88-vdW": 1.4, "RPBE": 1.43, "range": "0.10 eV, 7% of their mean size (0.07 eV without RPBE)"}, "clean": {"r²SCAN+rVV10": 2.08, "optB88-vdW": 1.95, "RPBE": 2.32}}, "reaction_energy_eV": {"covered": {"rev-vdW-DF2": 0.95, "r²SCAN+rVV10": 0.94, "optB88-vdW": 0.84, "RPBE": 1.33, "range": "0.49 eV, 48% of their mean size (0.11 eV without RPBE)", "signs": "agree"}, "clean": {"rev-vdW-DF2": -1.05, "r²SCAN+rVV10": -1.12, "optB88-vdW": -1.05, "RPBE": -1.0}}, "rise_of_the_top_from_the_clean_face_eV": {"r²SCAN+rVV10": 1.26, "optB88-vdW": 1.2, "RPBE": 1.45, "signs": "agree"}, "rates": {"about": "By transition-state theory, at kT/h over the highest in free energy of the top and the two sides, with no tunnelling, diffusion or count of equivalent paths. Where two fragments meet, a constant is per site, and is to be multiplied by both coverages. The adsorbate's atoms vibrate harmonically on a rigid slab, with imaginary modes and those under 50 cm⁻¹ raised to that, which understates the entropy of what is loosely bound. They leave out the layer's own vibrations and the entropy of its arrangements.", "°C": [200, 300, 400], "forward": {"rev-vdW-DF2_zero_point_change_to_the_top_eV": -0.03, "rev-vdW-DF2_prefactor_over_the_top_at_300_°C_per_s": "1.6e+11", "log10_rate_constant_per_s": {"rev-vdW-DF2": [-12.8, -8.6, -5.7], "r²SCAN+rVV10": [-13.3, -9.0, -6.0], "optB88-vdW": [-12.4, -8.2, -5.3], "RPBE": [-17.9, -12.8, -9.2], "range": [5.5, 4.6, 3.9], "range_without_RPBE": [0.9, 0.8, 0.7]}}, "backward": {"rev-vdW-DF2_zero_point_change_to_the_top_eV": -0.02, "rev-vdW-DF2_prefactor_over_the_top_at_300_°C_per_s": "1.8e+12", "log10_rate_constant_per_s": {"rev-vdW-DF2": [-1.8, 0.7, 2.4], "r²SCAN+rVV10": [-2.4, 0.2, 2.0], "optB88-vdW": [-2.5, 0.1, 1.9], "RPBE": [-2.8, -0.2, 1.7], "range": [1.0, 0.9, 0.7], "range_without_RPBE": [0.7, 0.6, 0.5]}}, "from_the_gas": {"about": "Of an ideal gas that is trapped at every collision, and then either leaves or takes this step, on 15 sites a nm². It assumes a free way to where the path begins, which may be a ready hole in the layer, so the real chance may be orders of magnitude lower.", "collisions_per_site_and_s_at_10_Pa": [7900.0, 7200.0, 6600.0], "log10_chance_per_collision_if_the_way_in_is_free": {"rev-vdW-DF2": [-24.9, -21.1, -18.4], "r²SCAN+rVV10": [-24.7, -20.9, -18.2], "optB88-vdW": [-23.1, -19.6, -17.1], "RPBE": [-34.1, -28.7, -24.8], "range": [11.0, 9.1, 7.7], "range_without_RPBE": [1.8, 1.5, 1.3]}}}, "in_rev-vdW-DF2": {"apart": {"SiF4*": "it lies clear of the slab", "F*": "F to 1 Si", "SiF3*": "Si to 1 Si"}, "along_the_path": {"before": {"eV_against_the_top_on_the_structures_mesh": -2.23, "parting_F1–Si2_Å": 1.59, "bonded": "it lies clear of the slab"}, "top": {"eV_against_the_top_on_the_structures_mesh": 0.0, "parting_F1–Si2_Å": 1.98, "bonded": "F to 1 Si; Si to 1 Si"}, "after": {"eV_against_the_top_on_the_structures_mesh": -0.35, "parting_F1–Si2_Å": 2.68, "bonded": "F to 1 Si; Si to 1 Si"}}, "at_the_top": {"bonds_to_the_slab_Å": {"F1–Si(s)": [1.85], "Si2–Si(s)": [2.48]}, "own_bonds_Å": {"F1–Si2": 1.98, "Si2–F3": 1.6, "Si2–F4": 1.58, "Si2–F5": 1.58}, "bader_charge_e": -0.53, "bader_charges_e": {"F1": -0.85, "Si2": 2.81, "F3": -0.84, "F4": -0.82, "F5": -0.82}, "work_function_eV": {"the_layer_alone": 6.41, "with_it": 6.74}, "wavenumbers_cm-1": "108i 58 63 116 128 133 225 271 304 326 387 430 771 889 948", "to_the_nearest_spectators_Å": ["F1–F(l) 2.60", "F1–F(l) 2.76", "Si2–F(l) 3.08"], "structure_Å": "F1 0.00 0.00 0.46; Si2 1.36 1.12 1.36; F3 2.53 2.21 1.42; F4 0.22 1.69 2.29; F5 1.96 -0.19 2.01; Si(s) 0.81 0.74 -1.03; F(l) -2.27 0.98 -0.33; F(l) 0.91 -2.50 -0.27; F(l) 0.01 3.81 0.72"}}, "doubts": ["Some of these results are doubtful; see the notes after them."], "notes_on_the_results": {"doubts": ["SiF4*, with the layer, moves an atom of the slab by about 1.45 Å, so it doesn't simply lie on the face as that was cut.", "F*, with the layer, moves an atom of the slab by about 1.47 Å, so it doesn't simply lie on the face as that was cut.", "SiF3*, with the layer, moves an atom of the slab by about 1.5 Å, so it doesn't simply lie on the face as that was cut.", "In rev-vdW-DF2 1 of 4 starts of SiF3* didn't stay as they were. The lowest of those moved an atom of the surface by 2.2 Å, 0.00 eV below the given state.", "The top, with the layer, moves an atom of the slab by about 1.45 Å, so it doesn't simply lie on the face as that was cut."]}, "run_times": ["a search for a fragment's layers with the learned potential PET-MAD (113 atoms): 4,293 s on 16 vCPUs (AMD EPYC).", "anneals by molecular dynamics, and relaxations with a learned potential, and not DFT (96 atoms): 97 s on one shared H100.", "relaxations with a learned potential, and not DFT (96 atoms): 3 s on one shared H100.", "rev-vdW-DF2 relaxation of a slab in our DFT code, 5 runs (96 atoms): 52 to 84 s each on 16 vCPUs (AMD EPYC, Intel Xeon).", "rev-vdW-DF2 single point on a slab in our DFT code, with a search for lower electronic states, 3 runs (96 to 101 atoms): 30 to 286 s each on 16 vCPUs (AMD EPYC, Intel Xeon).", "a search for a fragment's poses with the learned potential PET-MAD (89 atoms): 946 s on 16 vCPUs (AMD EPYC).", "a search for a step's saddles with the learned potential PET-MAD, 2 runs (89 to 101 atoms): 1,877 to 3,241 s each on 16 vCPUs (AMD EPYC).", "a search for a fragment's poses among spectators with the learned potential PET-MAD (101 atoms): 1,729 s on 16 vCPUs (AMD EPYC).", "rev-vdW-DF2 search for a saddle and its ends in our DFT code, with the learned potential PET-MAD choosing the steps (101 atoms): 583 s on 16 vCPUs (AMD EPYC).", "r²SCAN+rVV10 single point on a slab in our DFT code, with a search for lower electronic states, 2 runs (96 to 101 atoms): 131 to 146 s each on 16 vCPUs (AMD EPYC).", "optB88-vdW single point on a slab in our DFT code, with a search for lower electronic states, 2 runs (96 to 101 atoms): 37 to 47 s each on 16 vCPUs (AMD EPYC).", "RPBE single point on a slab in our DFT code, with a search for lower electronic states, 2 runs (96 to 101 atoms): 37 to 41 s each on 16 vCPUs (AMD EPYC).", "rev-vdW-DF2 force constants of an adsorbate by finite differences in our DFT code (101 atoms): 675 s on 16 vCPUs (Intel Xeon)."]}